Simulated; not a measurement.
{"material": "amorphous SiO₂/largely crystalline HfO₂ with an oxide layer of 50% Ce and 50% W", "family": "dipole layers between amorphous silica and largely crystalline hafnia", "design": {"dopant": "Ce", "codopant": "W", "share": 50}, "added_cations_1e14_per_cm2": {"Ce": 3.63, "W": 3.63}, "method": "Learned potentials made this structure. NEP89 quenched the two films, and PET-MAD relaxed them, and then, with every mass set to 25 u, melted the middle of the stack at 5000 K, held it at 3200 K for 4.5 ps, cooled it to 1400 K in 9 ps and then to 100 K, and relaxed it. r²SCAN at 500 eV (PAW, Γ point, dipole correction) then relaxed it for up to 12 steps, towards 0.12 eV/Å. Atoms tagged 0 stayed where the potentials put them, and those tagged 2 moved as one body. The undoped stacks' and crystalline oxides' values were calculated beforehand in the DFT code, with the same PAW files. A threshold shift is the vacuum step of a blank, which is the same stack with a layer of HfO₂, less this stack's.", "check_against_measurements": "This method missed its check: for six elements, differences between mean shifts were 0.32 V off, where 0.25 was allowed and predicting no change gives 0.44. That supports a large change's direction, and not its size. The other quantities are unchecked. No measured shift was compared for Ce. No measured shift was compared for W.", "limits": "There is no silicon channel, gate metal or fixed charge, and the layer was put at the interface by hand. The potentials have no explicit long-range electrostatics. PET-MAD's energies favour large dipoles more than r²SCAN's do, so it probably exaggerates differences between layers. The slab's free faces can set its gap. The melt's height is fixed by an assumed volume for each oxide, which the added thickness mostly repeats.", "note": "This is one small glass. Its step scatters from glass to glass by 0.6 to 1.2 V, depending on the layer, so only the mean of many is a prediction. A state's shares are as the DFT code divides it among the atoms, and another division would give other shares.", "zero_of_the_shifts": "The blank only adds HfO₂ to HfO₂, which should shift nothing, yet its vacuum step lies 0.26 ± 0.05 V from that of the stack with no layer, for an unknown cause. So the zero of these shifts is unsure by about that much, and those from the blank were mostly more negative than the measured ones.", "threshold_shift_of_all_cells_V": {"mean": -0.465, "standard_error": 0.059, "cells": 124, "mean_from_the_stack_with_no_layer": -0.196}, "r2SCAN": {"vacuum_step_hafnia_less_silica_eV": -1.438, "slab_gap_eV": 1.116, "highest_filled_state_shares": {"O": 0.73, "Si": 0.0, "Hf": 0.01, "W": 0.0, "Ce": 0.26}, "lowest_empty_state_shares": {"O": 0.04, "Si": 0.0, "Hf": 0.0, "W": 0.0, "Ce": 0.96}, "threshold_shift_V": -0.147, "largest_force_left_eV_per_angstrom": 0.078, "dopants": {"Ce": {"effective_coordination_number": 4.73, "oxygen_bond_angstrom": 2.16, "share_of_its_oxygens_on_Si": 0.14, "share_of_its_oxygens_on_Hf": 0.67}, "W": {"effective_coordination_number": 4.51, "oxygen_bond_angstrom": 1.839, "share_of_its_oxygens_on_Si": 0.11, "share_of_its_oxygens_on_Hf": 0.56}}, "Si_O_Si_bridges": 45, "oxygens_on_one_Si": 6, "O_O_bonds": 0}, "structure_from_the_learned_potentials": {"cell_angstrom": [10.5, 10.5, 30.0], "elements": "O O Si O O O O Si O O O Si O O O Si O Si Si O O O O O O O Si O Si Si O O O Si O O Si O Si O Si O O O O Si O O Si O Si O O O O Si O O Si O O Si Si O O Si Si O Si Si O O O Hf O Hf O Hf Hf Hf Hf Hf O O O O O Hf O O O O O O O Hf O Hf O Hf O Hf O O Hf O Hf O Hf O O O Hf O O O O Hf O O O O O Hf O Hf Hf O O O Hf O Hf O O O O Hf O Hf O O O O O O O O O W Ce O O O W O W Ce O O Ce O O O O W O O Ce O O O", "tags": "0111011001111001111101001101100101010000011001100000110001111011000011011112221212222212111212112221222111221211112221221212112112111111222221211111111111111111111111111111", "positions_angstrom": [[8.967, 6.445, 8.174], [9.544, 10.038, 12.731], [2.388, 1.904, 13.786], [5.006, 6.688, 9.766], [9.405, 0.626, 8.06], [7.39, 5.285, 11.852], [9.391, 4.795, 10.318], [9.169, 3.607, 6.305], [5.308, 5.463, 5.346], [8.294, 2.722, 11.598], [7.212, 9.616, 14.013], [7.297, 6.912, 11.717], [3.073, 7.372, 11.327], [7.286, 8.563, 7.937], [1.901, 3.538, 7.586], [0.457, 0.011, 12.098], [8.163, 0.371, 10.264], [2.058, 4.392, 8.954], [9.533, 10.456, 9.518], [2.778, 9.502, 9.67], [4.008, 9.13, 7.426], [3.677, 4.636, 9.006], [6.119, 5.39, 7.778], [0.86, 5.498, 8.847], [4.094, 9.671, 11.909], [4.592, 10.055, 16.148], [3.455, 10.267, 8.422], [6.024, 1.004, 11.498], [2.835, 8.968, 11.201], [6.698, 5.622, 6.227], [3.082, 10.198, 5.264], [0.183, 0.481, 10.534], [2.336, 0.606, 7.598], [8.651, 8.99, 13.608], [7.866, 4.524, 5.88], [1.17, 1.155, 12.987], [9.377, 0.523, 6.433], [7.292, 7.122, 5.871], [1.704, 3.716, 5.984], [3.676, 7.601, 5.131], [1.979, 0.696, 6.003], [1.43, 9.232, 11.932], [5.727, 7.191, 12.091], [3.804, 6.419, 7.31], [4.608, 0.813, 8.944], [3.114, 3.708, 11.508], [6.479, 2.449, 9.678], [8.884, 2.026, 5.98], [8.414, 7.812, 8.848], [9.402, 3.874, 7.89], [4.685, 5.792, 8.502], [0.396, 0.261, 5.855], [1.859, 3.827, 10.464], [9.534, 4.503, 13.022], [2.661, 4.949, 5.421], [9.754, 5.168, 8.795], [0.123, 4.007, 5.622], [3.978, 2.497, 10.893], [7.39, 1.654, 10.807], [4.046, 5.035, 11.71], [7.685, 7.374, 10.226], [7.172, 8.71, 6.303], [8.659, 4.3, 11.649], [2.549, 3.285, 12.937], [8.358, 9.813, 5.934], [4.127, 9.036, 5.81], [3.829, 6.07, 5.728], [2.122, 2.226, 5.427], [4.45, 6.543, 11.292], [5.13, 1.661, 10.216], [5.762, 9.239, 5.637], [9.599, 8.849, 9.248], [7.851, 2.991, 14.756], [6.701, 6.189, 17.028], [2.608, 7.793, 16.484], [3.82, 9.485, 23.335], [0.318, 5.604, 24.814], [2.067, 1.648, 24.438], [3.607, 6.667, 18.191], [7.315, 4.241, 23.345], [5.434, 5.202, 20.506], [2.068, 6.901, 24.443], [9.058, 5.651, 22.863], [7.32, 8.049, 24.869], [9.056, 0.4, 22.851], [0.318, 8.047, 24.865], [3.888, 4.632, 18.77], [0.318, 4.238, 23.34], [7.132, 9.92, 21.215], [0.371, 9.881, 21.188], [5.742, 6.447, 18.859], [5.571, 8.371, 23.054], [7.511, 7.976, 17.314], [2.067, 5.65, 22.859], [7.924, 1.752, 20.419], [9.251, 8.547, 17.933], [7.315, 2.796, 24.867], [7.317, 9.487, 23.335], [9.064, 3.125, 23.051], [8.781, 6.576, 20.957], [9.067, 8.371, 23.051], [0.317, 9.486, 23.336], [7.312, 0.354, 24.809], [8.885, 8.377, 19.883], [3.242, 3.51, 16.536], [10.162, 4.175, 15.913], [9.063, 1.65, 24.437], [5.566, 3.124, 23.053], [2.182, 0.234, 20.68], [5.569, 5.653, 22.861], [5.886, 3.194, 19.955], [3.821, 9.528, 21.227], [7.982, 3.622, 19.358], [8.306, 7.643, 12.734], [3.819, 0.351, 24.808], [2.069, 3.121, 23.048], [0.318, 2.794, 24.86], [8.999, 10.465, 20.549], [5.565, 0.401, 22.849], [3.818, 8.046, 24.865], [6.805, 7.061, 21.097], [2.068, 8.371, 23.051], [0.184, 7.053, 21.383], [5.569, 6.9, 24.447], [3.764, 4.74, 14.831], [2.694, 3.25, 19.892], [5.566, 1.647, 24.438], [7.763, 5.732, 15.27], [7.468, 4.65, 21.16], [0.31, 0.353, 24.808], [5.86, 1.376, 20.784], [1.232, 1.839, 20.16], [1.912, 6.375, 20.9], [10.245, 6.976, 17.056], [0.493, 9.406, 17.048], [9.249, 0.042, 18.585], [7.314, 5.604, 24.825], [9.066, 6.901, 24.447], [3.814, 2.793, 24.867], [3.818, 4.238, 23.342], [2.065, 0.398, 22.855], [1.501, 6.736, 14.554], [3.818, 5.603, 24.817], [1.22, 4.582, 20.389], [7.108, 4.399, 17.756], [9.809, 1.15, 15.793], [4.314, 8.678, 18.393], [1.729, 6.822, 18.954], [4.272, 1.909, 17.376], [0.926, 8.375, 15.581], [0.241, 1.408, 17.318], [1.85, 3.164, 17.937], [3.79, 1.656, 20.691], [9.054, 5.518, 19.322], [8.836, 4.373, 14.758], [4.802, 6.463, 16.448], [4.267, 0.094, 17.793], [5.572, 8.476, 20.198], [3.762, 4.356, 21.315], [3.931, 6.836, 20.467], [5.054, 9.908, 13.75], [2.105, 2.355, 15.347], [1.729, 9.556, 14.657], [9.654, 3.115, 18.408], [2.586, 0.118, 18.513], [3.253, 6.464, 15.12], [4.123, 7.64, 14.127], [3.805, 1.108, 13.846], [0.357, 5.125, 17.99], [2.425, 5.386, 16.798], [5.643, 0.264, 19.072], [9.671, 8.479, 14.807]]}, "structure_after_r2SCAN": {"cell_angstrom": [10.5, 10.5, 30.0], "elements": "O O Si O O O O Si O O O Si O O O Si O Si Si O O O O O O O Si O Si Si O O O Si O O Si O Si O Si O O O O Si O O Si O Si O O O O Si O O Si O O Si Si O O Si Si O Si Si O O O Hf O Hf O Hf Hf Hf Hf Hf O O O O O Hf O O O O O O O Hf O Hf O Hf O Hf O O Hf O Hf O Hf O O O Hf O O O O Hf O O O O O Hf O Hf Hf O O O Hf O Hf O O O O Hf O Hf O O O O O O O O O W Ce O O O W O W Ce O O Ce O O O O W O O Ce O O O", "tags": "0111011001111001111101001101100101010000011001100000110001111011000011011112221212222212111212112221222111221211112221221212112112111111222221211111111111111111111111111111", "positions_angstrom": [[8.967, 6.445, 8.174], [9.464, 10.018, 12.677], [2.244, 1.947, 13.775], [4.971, 6.697, 9.766], [9.405, 0.626, 8.06], [7.303, 5.286, 11.764], [9.386, 4.806, 10.324], [9.169, 3.607, 6.305], [5.308, 5.463, 5.346], [8.264, 2.734, 11.583], [7.109, 9.644, 13.94], [7.222, 6.918, 11.684], [3.019, 7.388, 11.306], [7.286, 8.563, 7.937], [1.901, 3.538, 7.586], [0.382, 0.022, 12.08], [8.119, 0.384, 10.238], [2.056, 4.391, 8.946], [9.499, 10.462, 9.515], [2.757, 9.515, 9.664], [4.008, 9.13, 7.426], [3.676, 4.632, 9.001], [6.119, 5.39, 7.778], [0.86, 5.498, 8.847], [4.022, 9.689, 11.939], [4.418, 10.181, 16.16], [3.455, 10.267, 8.422], [5.996, 1.013, 11.495], [2.784, 8.988, 11.195], [6.698, 5.622, 6.227], [3.082, 10.198, 5.264], [0.141, 0.508, 10.522], [2.336, 0.606, 7.598], [8.548, 9.0, 13.56], [7.866, 4.524, 5.88], [1.04, 1.193, 12.973], [9.377, 0.523, 6.433], [7.292, 7.122, 5.871], [1.704, 3.716, 5.984], [3.676, 7.601, 5.131], [1.979, 0.696, 6.003], [1.377, 9.259, 11.92], [5.661, 7.193, 12.091], [3.804, 6.419, 7.31], [4.608, 0.813, 8.944], [3.069, 3.709, 11.501], [6.44, 2.474, 9.684], [8.884, 2.026, 5.98], [8.414, 7.812, 8.848], [9.402, 3.874, 7.89], [4.685, 5.792, 8.502], [0.396, 0.261, 5.855], [1.834, 3.8, 10.436], [9.385, 4.568, 13.048], [2.661, 4.949, 5.421], [9.754, 5.168, 8.795], [0.123, 4.007, 5.622], [3.947, 2.494, 10.912], [7.356, 1.666, 10.798], [3.985, 5.045, 11.699], [7.643, 7.399, 10.211], [7.172, 8.71, 6.303], [8.596, 4.321, 11.629], [2.459, 3.308, 12.917], [8.358, 9.813, 5.934], [4.127, 9.036, 5.81], [3.829, 6.07, 5.728], [2.122, 2.226, 5.427], [4.391, 6.553, 11.283], [5.102, 1.671, 10.221], [5.762, 9.239, 5.637], [9.587, 8.852, 9.261], [7.61, 3.109, 14.754], [6.502, 6.322, 17.026], [2.428, 7.897, 16.472], [3.606, 9.668, 23.34], [0.105, 5.787, 24.82], [1.853, 1.832, 24.444], [3.414, 6.799, 18.176], [7.102, 4.424, 23.35], [5.233, 5.36, 20.519], [1.855, 7.084, 24.448], [8.844, 5.834, 22.868], [7.106, 8.232, 24.875], [8.842, 0.584, 22.857], [0.104, 8.23, 24.871], [3.674, 4.778, 18.772], [0.104, 4.421, 23.346], [6.921, 10.074, 21.221], [0.158, 10.052, 21.19], [5.541, 6.584, 18.855], [5.357, 8.554, 23.059], [7.322, 8.103, 17.301], [1.853, 5.833, 22.865], [7.716, 1.893, 20.405], [9.054, 8.688, 17.93], [7.102, 2.979, 24.873], [7.104, 9.67, 23.34], [8.851, 3.308, 23.056], [8.588, 6.735, 20.962], [8.853, 8.554, 23.056], [0.103, 9.669, 23.342], [7.098, 0.537, 24.814], [8.671, 8.519, 19.878], [3.03, 3.601, 16.521], [9.959, 4.234, 15.931], [8.85, 1.833, 24.442], [5.352, 3.307, 23.059], [1.962, 0.408, 20.681], [5.355, 5.836, 22.867], [5.682, 3.355, 19.962], [3.617, 9.705, 21.23], [7.792, 3.764, 19.375], [8.222, 7.63, 12.723], [3.606, 0.534, 24.813], [1.856, 3.304, 23.054], [0.104, 2.977, 24.866], [8.787, 10.611, 20.533], [5.351, 0.584, 22.855], [3.604, 8.229, 24.871], [6.606, 7.205, 21.103], [1.854, 8.554, 23.056], [-0.002, 7.2, 21.371], [5.356, 7.083, 24.453], [3.569, 4.817, 14.804], [2.499, 3.399, 19.882], [5.352, 1.83, 24.443], [7.591, 5.848, 15.268], [7.26, 4.8, 21.179], [0.096, 0.536, 24.813], [5.646, 1.542, 20.792], [1.028, 2.009, 20.178], [1.72, 6.497, 20.889], [10.037, 7.09, 17.086], [0.294, 9.524, 17.035], [9.061, 0.177, 18.579], [7.101, 5.787, 24.83], [8.853, 7.084, 24.452], [3.601, 2.976, 24.873], [3.604, 4.421, 23.347], [1.851, 0.582, 22.86], [1.316, 6.827, 14.546], [3.604, 5.786, 24.822], [1.016, 4.71, 20.396], [6.965, 4.556, 17.763], [9.535, 1.227, 15.736], [4.119, 8.818, 18.396], [1.54, 6.92, 18.94], [4.066, 2.041, 17.396], [0.751, 8.476, 15.598], [-0.001, 1.562, 17.224], [1.643, 3.275, 17.919], [3.586, 1.826, 20.71], [8.899, 5.627, 19.378], [8.634, 4.462, 14.766], [4.612, 6.542, 16.436], [4.07, 0.222, 17.807], [5.348, 8.624, 20.237], [3.541, 4.536, 21.317], [3.732, 6.992, 20.477], [4.944, 9.964, 13.792], [1.931, 2.42, 15.322], [1.533, 9.656, 14.654], [9.453, 3.246, 18.416], [2.386, 0.25, 18.523], [3.052, 6.532, 15.11], [3.943, 7.71, 14.129], [3.651, 1.138, 13.844], [0.154, 5.221, 17.991], [2.233, 5.486, 16.769], [5.443, 0.413, 19.081], [9.51, 8.52, 14.805]]}, "run_times": ["melt and quench of 2 cells with the learned potential PET-MAD, 64 runs (172 atoms): 3,196 to 5,453 s each on 4 vCPUs (AMD EPYC).", "r²SCAN relaxation, 128 runs (172 atoms): 432 to 8,788 s each on 16 vCPUs (AMD EPYC, Intel Xeon).", "HSE06 single point, 4 runs (172 atoms): 599 to 1,943 s each on 16 vCPUs (AMD EPYC, Intel Xeon)."]}